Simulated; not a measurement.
{"formula": "Cu2Cr2O7", "space_group": "Fdd2", "property": "relaxed structure and formation energy", "method": {"name": "r²SCAN+U (U = 3 eV on Cu and 1 eV on Cr)", "program": "dft", "known_error": "On oxides, oxysalts and halides of mono- and divalent Cu in our tests, each left out of the fit of its elements' energies, it missed measured formation enthalpies by 0.02 eV per atom on average. Its competing phases and elements may have used any of our builds. Put on one zero, their energies agreed within 0.13 meV per atom in nine of ten, but about one magnetic run in fifty ended in another state."}, "notes": ["The hull is built from a list of measured and predicted phases of these elements, in the same method. Most of those were relaxed by a learned potential and then loosely by DFT, which in a few left the potential's cell as it was.", "The energies of the metals with a U, and of O₂, F₂ and Cl₂, each have a shift that is fitted to measured formation enthalpies.", "A label such as O1 counts that element's sites, in the structure's order.", "The formation energy is relative to Cu's fitted energy, Cr's fitted energy and O₂'s fitted energy.", "In our tests on ten oxides and oxychlorides of divalent Cu, the gap in r²SCAN with a U missed measured ones by 0.4 eV on average, and was from 1.0 too narrow to 0.4 too wide.", "r²SCAN+U can choose the wrong magnetic order, or give one to a crystal that really has none."], "caution": "Some of these results are doubtful; see the notes after them.", "structure": {"cell": {"a": 8.2, "b": 20.392, "c": 6.447}, "sites": [["Cu", "16b", 0.1021, 0.0822, 0], ["Cr", "16b", 0.0965, 0.3017, 0.7405], ["O", "8a", 0, 0, 0.405], ["O", "16b", 0.075, 0.3529, 0.5284], ["O", "16b", 0.067, 0.2439, 0.273], ["O", "16b", 0.0822, 0.089, 0.7001]], "relaxed_in": "r²SCAN+U (U = 3 eV on Cu and 1 eV on Cr)", "before_relaxation": {"source": "a guess, made by putting other elements into another crystal's structure, and relaxing or resizing it with learned potentials", "space_group": "Fdd2", "cell": {"a": 8.61, "b": 20.256, "c": 6.372}, "sites": [["Cu", "16b", 0.1148, 0.0847, 0], ["Cr", "16b", 0.0945, 0.3002, 0.7348], ["O", "8a", 0, 0, 0.4114], ["O", "16b", 0.061, 0.353, 0.5309], ["O", "16b", 0.0617, 0.2457, 0.2649], ["O", "16b", 0.1061, 0.0913, 0.6993]]}}, "values": {"formation_energy_eV_per_atom": -1.395, "energy_above_hull_meV_per_atom": 62, "band_gap_eV": 0.45, "gap_is_direct": false, "least_direct_gap_eV": 0.52, "density_g_per_cm3": 4.23, "volume_Å3_per_atom": 12.25, "magnetic_order": "ferrimagnetic", "kind_of_order_is_decided_in_this_method": true, "net_moment_μB_per_formula_unit": 0.0, "dimensions_of_bonding": 3, "is_polar": true, "nearest_neighbours_Å": {"Cr–O": 1.65, "Cu–O": 1.93}, "neighbours": {"Cu": "5 O (4 at 1.93 to 1.97 and 1 at 2.50 Å) [distorted CuO₅ trigonal bipyramid; 1 more O at 2.81 Å]", "Cr": "4 O (1 at 1.65, 1 at 1.66 and 2 at 1.73 Å) [CrO₄ tetrahedron, angles 101 to 116°]", "O1": "2 Cr at 1.73 Å (143° apart)", "O2": "1 Cr at 1.73 Å and 2 Cu at 1.94 and 1.97 Å", "O3": "1 Cr at 1.65 Å and 1 Cu at 1.93 Å (Cr–O–Cu 143°)", "O4": "1 Cr at 1.66 Å and 2 Cu at 1.95 and 2.50 Å"}, "shortest_distances_of_other_pairs_Å": {"Cu–Cu": 3.14, "Cu–Cr": 3.25, "Cr–Cr": 3.28}, "lowest_mixture_of_other_formulas": [{"formula": "CuCrO4", "space_group": "C2/c", "share_of_atoms": 0.545, "formation_energy_eV_per_atom": -1.362, "structure_is_from": "our own calculations"}, {"formula": "CrO2", "space_group": "P4_2/mnm", "share_of_atoms": 0.273, "formation_energy_eV_per_atom": -2.077, "structure_is_from": "the Materials Project"}, {"formula": "CuO", "space_group": "C2/c", "share_of_atoms": 0.182, "formation_energy_eV_per_atom": -0.813, "structure_is_from": "the Materials Project"}], "energy_above_that_mixture_meV_per_atom": 62}, "notes_on_the_results": {"notes": ["DFT reaches this structure both by itself and after a learned potential has taken the relaxation's first steps. No distortion of lower symmetry was looked for, except any that an order of spins or orbitals brings, so the crystal may be unstable against one.", "Through its 5 O, Cu shares edges with 2 Cu, and corners with 5 Cr. Through its 4 O, Cr shares corners with 5 Cu and 1 Cr (Cr–O–Cr 143°).", "Another structure of this formula, one built by analogy with a form of Cu₂V₂O₇, in space group C2/c, lies 10 meV per atom above the crystal.", "Occupations of the d shells' natural orbitals, out of 1 for each spin, with U = 1 eV on Cr and 3 eV on Cu: Cu, majority 0.99 × 4, 0.98 and minority 0.99 × 3, 0.98, 0.41; Cr, majority 0.86, 0.50, 0.44, 0.43, 0.37 and minority 0.39, 0.38, 0.34, 0.33, 0.25.", "The electrons with a U may settle in several states, and this is the lowest that a search found in this cell.", "The band gap is indirect, from a point near k = (0, 0, 0.79) to a point near k = (0.69, 0.02, 0.38). Both edges of the gap belong to the spin of the negative moments. The least direct gap within one spin lies at a point near k = (0.83, 0, 0.25). Here k is in the reciprocal axes of the conventional cell."]}, "run_times": {"relaxation_and_ground_state": ["The learned potential PET-OMat, first guess at the structure, which DFT may not use (22 atoms): 12 s on 4 vCPUs (AMD EPYC).", "r²SCAN+U single point, 11 runs (22 atoms): from 15 s (48 k-points, light settings) to 41 s (48 k-points, spin-polarised) on 4 vCPUs (AMD EPYC), summing to 5.4 min.", "r²SCAN+U single point, 54 runs (spin-polarised): from 10 s (22 atoms, 48 k-points, light settings) to 41 s (22 atoms, 200 k-points) on 16 vCPUs (AMD EPYC), summing to 17 min.", "r²SCAN+U search for the lowest filling of the orbitals, 3 runs (22 atoms, spin-polarised, light settings): from 18 s (9 k-points) to 9.9 min (15 k-points) on 4 vCPUs (AMD EPYC), summing to 20 min.", "r²SCAN+U relaxation, 4 runs (22 atoms): from 40 s (75 k-points, spin-polarised, 8 steps) to 93 s (147 k-points, spin-polarised, 11 steps) on 16 vCPUs (AMD EPYC), summing to 3.8 min.", "r²SCAN+U single point with band energies, 3 runs (22 atoms, 147 k-points, spin-polarised): from 28 s (bands at 32 k-points) to 51 s (bands at 99 k-points) on 16 vCPUs (AMD EPYC), summing to 1.8 min.", "Together these used 7.6 vCPU-hours."]}}